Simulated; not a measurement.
{"material": "amorphous C₄₁Si₃₀H₂₀N₉ at 2.098 g/cm³", "nominal_atomic_percent": {"C": 41.0, "H": 20.0, "N": 9.0, "Si": 30.0}, "how_its_cells_were_made": "Learned potentials (NEPs) cooled 6 melts of about 117 atoms (starting temperature 3600 to 4000 K) at 7.8 to 34 K/ps, at the stated density. Of several coolings of each, the amorphous one of lowest energy was annealed by the learned potential PET-MAD. The amorphous ones were 4 from NEP89 and 2 from the NEP fitted to PBEsol. VASP, in r²SCAN+rVV10 without spin, then relaxed each glass's atoms at 0 K. Springs hindered gas molecules from forming while it was hot. The density is an input. So fast a quench leaves far more dangling bonds than a real film has, and the composition may really crystallise or unmix.", "cell": "Number 5 of 6. One cell's values scatter about the glass's.", "atoms_in_the_cell": {"C": 48, "H": 23, "N": 11, "Si": 35}, "structure": {"method": "A learned potential's quench, last relaxed in r²SCAN+rVV10 by our DFT code.", "cubic_cell_side_angstrom": 11.119, "positions_angstrom": {"C": [[3.87, 8.71, 0.01], [0.09, 2.35, 4.01], [8.59, 5.79, 10.5], [10.4, 9.09, 7.39], [1.52, 2.27, 9.74], [6.19, 6.04, 0.85], [3.73, 9.58, 8.77], [2.66, 6.52, 2.21], [1.87, 11.01, 5.08], [5.05, 4.25, 2.59], [5.64, 7.26, 1.07], [1.89, 6.3, 8.21], [7.94, 5.74, 4.38], [3.63, 3.67, 8.26], [2.42, 7.68, 8.02], [10.24, 8.12, 6.38], [10.25, 6.76, 6.62], [5.29, 8.17, 11.0], [10.03, 10.05, 9.64], [11.04, 5.04, 1.37], [9.45, 7.1, 10.52], [2.13, 0.95, 7.45], [6.61, 7.7, 5.01], [7.57, 8.54, 4.42], [3.64, 8.14, 8.39], [0.26, 10.69, 9.64], [8.86, 10.98, 9.32], [10.76, 3.83, 0.34], [2.04, 0.49, 6.25], [9.35, 0.7, 1.43], [8.12, 5.11, 3.17], [6.68, 6.33, 4.9], [7.5, 2.55, 4.58], [0.91, 8.4, 0.71], [10.8, 4.55, 8.8], [10.18, 8.8, 8.75], [7.7, 10.67, 9.95], [2.58, 9.69, 4.82], [3.33, 9.8, 10.3], [7.8, 9.85, 4.81], [4.8, 7.3, 8.66], [7.47, 1.91, 3.54], [7.36, 3.2, 0.98], [10.5, 2.81, 2.94], [10.16, 7.51, 9.27], [6.0, 4.23, 9.57], [8.76, 10.69, 4.3], [5.62, 7.35, 9.72]], "H": [[1.94, 8.84, 5.07], [9.97, 8.5, 5.4], [3.49, 9.61, 5.43], [1.68, 8.45, 7.81], [8.24, 8.1, 3.68], [5.4, 7.65, 2.06], [8.47, 5.59, 0.46], [7.2, 10.23, 5.64], [5.95, 9.05, 11.05], [4.99, 6.53, 7.91], [1.69, 1.87, 10.74], [8.88, 0.5, 4.85], [8.79, 7.91, 10.86], [5.8, 8.16, 5.57], [9.82, 9.65, 10.64], [5.42, 0.49, 6.59], [7.7, 9.75, 10.55], [10.43, 10.14, 7.09], [2.87, 9.6, 3.78], [9.2, 0.13, 0.51], [4.74, 9.94, 8.61], [0.56, 8.22, 3.57], [3.05, 10.17, 8.15]], "N": [[2.0, 4.33, 3.72], [9.27, 4.02, 6.42], [7.77, 1.73, 7.19], [8.59, 2.83, 9.58], [10.51, 1.85, 7.77], [3.27, 6.78, 3.32], [10.67, 5.13, 4.34], [3.72, 5.32, 5.92], [4.75, 4.56, 3.82], [1.12, 3.98, 6.45], [6.28, 4.07, 6.52]], "Si": [[9.51, 5.54, 5.51], [1.75, 4.84, 2.04], [10.73, 6.93, 0.81], [0.91, 3.95, 10.08], [0.66, 1.04, 8.64], [11.06, 6.28, 8.23], [1.56, 0.66, 1.51], [7.03, 2.86, 10.36], [10.74, 2.09, 1.26], [1.43, 10.01, 10.9], [6.76, 4.62, 1.94], [6.24, 0.67, 9.83], [4.08, 0.52, 10.52], [0.71, 3.92, 4.77], [0.77, 0.62, 3.77], [6.7, 5.86, 10.18], [5.44, 5.07, 5.43], [10.97, 8.59, 2.31], [2.56, 7.57, 0.66], [4.16, 4.34, 10.06], [7.79, 3.17, 6.25], [3.69, 3.61, 1.23], [5.44, 3.48, 7.94], [3.23, 5.33, 4.28], [2.41, 5.85, 10.04], [9.52, 4.21, 10.07], [8.95, 1.55, 8.45], [10.73, 3.53, 7.32], [6.12, 1.28, 7.65], [3.05, 1.97, 8.73], [3.8, 1.26, 1.61], [7.97, 1.83, 1.85], [2.56, 4.8, 7.19], [9.96, 4.61, 2.88], [9.95, 10.66, 2.89]]}}, "density": {"method": "It's an input.", "g_per_cm3": 2.1}, "pressure": {"method": "The static pressure at that density, in r²SCAN+rVV10 by our DFT code.", "known_error": "It was within 1.5 GPa of VASP's in 19 films. It depends on the quench, and isn't a prediction of a deposited film's stress.", "gpa": 0.3}, "thermal_conductivity": {"method": "Calculated by the harmonic theory of Allen and Feldman, in r²SCAN+rVV10 without spin, by our plane-wave PAW DFT code. That relaxed the cell's atoms again at its volume, to 0.003 eV/Å, and found its force constants by perturbation theory, at 500 eV and the k-point (¼, ¼, ¼). They were interpolated to 4×4×4 wavevectors. The long-ranged forces of the Born charges are left out in this cell, where the filled and empty levels at that k-point, which may be a defect's, lie within 0.5 eV, and the levels there are smeared by 0.05 eV. A mode's diffusivity sums its couplings to the others by the heat flux, and we gave that sum's delta function a Gaussian's standard deviation of 1.7 meV, which is four spacings of the lower half of the modes. The modes have Bose–Einstein statistics, and the structure is frozen at every temperature. Anharmonicity, the long free paths of sound waves, any electrons' heat and a film's interfaces are left out.", "known_error": "It failed its check, and can read far too low. For 17 films of silicon nitride, silicon and carbon at room temperature, it gave a median 0.7 of the measured value, and 0.4 to 1.0 for eight in ten. It told them apart no better than one constant does. Hydrogenated silicon came out at a third of the measured value, and a bulk diamond-like carbon at under a tenth. Three carbon films read 0.8 to 1.5 at room temperature, and 0.4 to 0.9 at 100 K.", "at_300_k_w_per_m_k": 0.766, "along_x_y_and_z_at_300_k_w_per_m_k": [0.839, 0.706, 0.752], "by_temperature_w_per_m_k": {"100 K": 0.339, "150 K": 0.51, "200 K": 0.629, "250 K": 0.71, "300 K": 0.766, "400 K": 0.834, "500 K": 0.872, "600 K": 0.894}}, "run_times": ["r²SCAN+rVV10 relaxation, perturbation theory and Allen–Feldman sums in our DFT code (117 atoms): 598 s on 16 vCPUs (AMD EPYC)."]}